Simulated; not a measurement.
{"formula": "TbAl4", "space_group": "Imma", "property": "surface energy and work function", "of": {"face": "(0 0 1)", "termination": "half a plane of Al, with TbAl at 1.54 Å beneath it as cut"}, "method": {"name": "r²SCAN on a slab", "program": "our DFT code", "known_error": "In our r²SCAN tests, work functions were 0.2 eV too low on average and up to 0.7 (37 faces of 16 crystals), and five elements' mean surface energies within 21% of measurement; compounds' are untested."}, "notes": ["The surface stress is rough: in our test on one face of a metal, it went from 0.8 to 1.9 N/m with the mesh and the thickness.", "The cut leaves half of one plane on each side, and a face that ends in a whole plane can have very different values.", "The cut breaks 21.8 Al–Al (2.72 to 3.11 Å) and 21.8 Tb–Al (3.09 to 3.11 Å) bonds per nm², for the two new faces together.", "The slab is bare and stoichiometric. A learned potential (PET-OMat) chose its cut and starting positions, from which r²SCAN relaxed it. A reconstruction may have been missed, and no other thickness was tried.", "The remaining notes are on the crystal's structure and ground state.", "Tb is calculated as trivalent, with its 4f electrons held in the core, so their moment and levels are left out. Its PAW file is pslibrary's, regenerated with an added f projector that was set by agreement with VASP."], "values": {"surface_energy_J_per_m2": 1.26, "work_function_eV": 4.06, "tensile_surface_stress_averaged_over_directions_N_per_m": 0.0, "outer_atoms_move_out_from_slab_middle_A": {"Al": -0.19}}, "structure": {"cell": {"a": 4.405, "b": 6.258, "c": 13.672}, "sites": [["Tb", "4e", 0, 0.25, 0.3875], ["Al", "4a", 0, 0, 0], ["Al", "4e", 0, 0.25, 0.6134], ["Al", "8h", 0, 0.0366, 0.8019]], "relaxed_in": "r²SCAN", "starting_structure": "a calculated one from the Materials Project", "slab": {"atoms": 40, "thickness_A": 13.7, "surface_cell": {"a": 6.26, "b": 8.81, "gamma": 90.0}}}, "ground_state": {"method": "r²SCAN", "program": "our DFT code", "energy_above_hull_meV_per_atom": 13, "magnetic_order_without_4f_moments": "none"}, "notes_on_the_results": {"notes": ["Another cut of this face gives 1.32 J/m²."]}, "run_times": {"this_property": ["The learned potential PET-OMat, first guess at the structure, which DFT may not use (10 atoms): 10 s on 4 vCPUs (Intel Xeon).", "The learned potential PET-OMat, screening and relaxations of candidate slabs, 4 runs (at most 112 atoms): from 38 s (1 face) to 2.9 min (14 faces) on 16 vCPUs, summing to 5.2 min.", "Our DFT code, r²SCAN relaxation in a fixed cell (50 atoms, 18 k-points, cell with vacuum, 5 steps): 5 s on one H100 GPU.", "Our DFT code, r²SCAN relaxation in a fixed cell, 5 runs (cell with vacuum): from 10 s (20 atoms, 54 k-points, 4 steps) to 43 s (60 atoms, 25 k-points, 5 steps) on 16 vCPUs (AMD EPYC), summing to 2.5 min.", "Our DFT code, r²SCAN single point, 4 runs: from 59 s (10 atoms, 1,080 k-points) to 2.4 min (20 atoms, 630 k-points) on 4 vCPUs, summing to 7.1 min.", "Our DFT code, r²SCAN single point, 8 runs: from 15 s (20 atoms, 117 k-points, cell with vacuum) to 1.9 min (60 atoms, 49 k-points, cell with vacuum) on 16 vCPUs, summing to 6.2 min.", "Together these used 4.2 vCPU-hours and 5 s of an H100.", "These runs were for 6 cuts of its faces together."]}}